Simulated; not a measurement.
{"reaction": "Hf(NMe2)4(NMe3) → Hf(NMe2)4 + NMe3", "what": "Loss of NMe3 from tetrakis(dimethylamido)(trimethylamine)hafnium as a neutral molecule, in the gas", "ligands": {"NMe2": "dimethylamido", "NMe3": "trimethylamine"}, "about": "Each species is calculated as one uncharged molecule in vacuum, in its lowest form found, whatever its form in a real solid, liquid or vapour. Molecules are chosen to fill series, and some have never been made.", "series": ["Loss of NMe3 from M(NMe2)4(NMe3) as a neutral molecule, in the gas", "Loss of L from Hf(NMe2)4L as a neutral molecule, in the gas", "Loss of NMe3 from Hf(NMe3)Z4 as a neutral molecule, in the gas"], "method": {"program": "The DFT code, in Gaussian basis sets, with all electrons and scalar relativity (X2C).", "structures": "Shapes, conformers and spins were searched with the learned potential OrbMol-v2. The lowest few of each spin were then relaxed in PBE0-D3(BJ), which also gave the harmonic vibrations. That used x2c-TZVPPall on C and H, and the energies' basis on other atoms.", "energies": "Single points on those structures, each with a search for lower electronic states, in x2c-TZVPPall (quadruple zeta from K on) with added diffuse functions, and with no counterpoise correction. Open shells are unrestricted, and so is a singlet where that lowers it. Each species has the spin that is lowest in ωB97M-V, which is the main method. ωB97M(2) is a double hybrid.", "thermal_terms": "An ideal gas at 1 bar, of rigid rotors with PBE0-D3(BJ)'s unscaled harmonic vibrations. The entropy of modes under about 100 cm⁻¹ is damped by Grimme's formula. Only one conformer counts, so entropies and free energies of floppy molecules are rough. All the methods share these terms, and the spin–orbit shift.", "charges_and_bond_orders": "Intrinsic charges and spin populations come from the DFT code's own form of intrinsic atomic orbitals, and bond orders are Wiberg–Mayer indices in similar orbitals.", "spin_orbit_coupling": "Its shift is that of self-consistent two-component PBE0, in a triple-zeta basis with spin–orbit core potentials on heavy atoms. A light degenerate radical has its first-order lowering instead, and a free F, Cl or Br atom has its hydride's shift plus that lowering (an atom's from the DFT code's built-in PBE atom)."}, "check_against_measurements": "This reaction counts as unchecked, as the check had too few cases like it. On 25 measured binding enthalpies of neutral ligands (mostly CO on transition metals, and amines and ethers on group 13), ωB97M-V is off by a mean of 13 kJ/mol (12%), and misses the marks that were set beforehand.", "check_of_the_search": "Of 139 random reactions that were searched again, with 2.5 times the effort and other random starts, 0 of 263 species and 2 of 32 saddles came out over 4 kJ/mol lower. The largest fall in a barrier was 41 kJ/mol (13%). The reaction enthalpies moved by a mean of 0.1 kJ/mol (0.04%). That leaves out 1 whose repeat hadn't ended.", "products_less_reactants": {"enthalpy_at_298_K_kJ_per_mol": {"ωB97M-V": 44.8, "PBE0-D3(BJ)": 36.1, "r²SCAN-D4": 34.9, "ωB97M(2)": 44.2}, "agreement": "The 4 values agree on its sign. They span 10 kJ/mol, or 22% of ωB97M-V's.", "its_parts_kJ_per_mol": {"ωB97M-V electronic energy": 51.6, "spin–orbit shift": -0.1, "PBE0-D3(BJ) zero-point energy": -8.2, "heating to 298 K": 1.5}, "PBE0-D3(BJ)_entropy_at_298_K_J_per_mol_K": 186, "ωB97M-V_Gibbs_energy_at_1_bar_kJ_per_mol": {"298 K": -11, "500 K": -48, "700 K": -84}, "D3(BJ)_dispersion's_part_of_PBE0's_value_kJ_per_mol": 40.7}, "the_broken_bond_in_PBE0-D3(BJ)": {"ligand": "NMe3", "distances_Å": {"Hf–N": 2.636}, "bond_order": 0.19, "relaxed_force_constant_N_per_m": 33, "ligand's_intrinsic_charge_e": 0.12, "ligand's_Bader_charge_e": 0.03, "electronic_energy_to_part_the_unrelaxed_fragments_kJ_per_mol": 87, "their_relaxation_afterwards_kJ_per_mol": {"the rest": -42, "the ligand": -3}}, "ceilings_on_the_rate": {"method": "A rough ceiling, as no path was searched: the equilibrium constant, times the rate at which the two products would rejoin if every collision of hard spheres 5 Å across did so, and at most kT/h. A barrier to rejoining, a change of spin or the need to line up makes the real rate lower, perhaps by powers of ten. It's the forward rate alone, in the high-pressure limit, so a small molecule at a reactor's pressure can be far slower, and a surface far faster. The rates aren't checked against measurements, and an error of 10 kJ/mol changes one 8-fold at 300 °C. The methods share their entropies, whose error can be tenfold too, and isn't in the spread.", "200 °C": "In every method it's at the cap that kT/h sets, 10^13.0 per s, so the energies don't limit it.", "300 °C": "In every method it's at the cap that kT/h sets, 10^13.1 per s, so the energies don't limit it.", "400 °C": "In every method it's at the cap that kT/h sets, 10^13.1 per s, so the energies don't limit it."}, "species": [{"species": "Hf(NMe2)4(NMe3)", "name": "tetrakis(dimethylamido)(trimethylamine)hafnium", "formula": "C11H33HfN5", "spin": "singlet", "starts_relaxed": {"by the learned potential": 56, "by DFT, until clearly higher": 3}, "in_PBE0-D3(BJ)": {"bonds_to_the_centre": [{"ligand": "NMe2", "count": 2, "distances_Å": {"Hf–N": 2.068}, "bond_order": 0.89, "relaxed_force_constant_N_per_m": 261, "ligand's_intrinsic_charge_e": -0.38}, {"ligand": "NMe2", "count": 2, "distances_Å": {"Hf–N": 2.058}, "bond_order": 0.92, "relaxed_force_constant_N_per_m": 256, "ligand's_intrinsic_charge_e": -0.37}, {"ligand": "NMe3", "count": 1, "distances_Å": {"Hf–N": 2.636}, "bond_order": 0.19, "relaxed_force_constant_N_per_m": 33, "ligand's_intrinsic_charge_e": 0.12}], "angles_degrees": {"N–Hf–N": [82, 83, 88, 92, 95, 101, 113, 120, 125, 172]}, "centre's_charge_e": {"intrinsic": 1.36, "Bader": 2.48}, "dipole_moment_D": 3.4, "highest_filled_level_eV": -5.06, "orbital_gap_eV": 4.71, "zero_point_energy_kJ_per_mol": 1175.8, "entropy_at_298_K_J_per_mol_K": 733, "strongest_harmonic_infrared_bands_[cm⁻¹,km/mol]": [[987, 470], [2942, 634], [2949, 375], [2960, 224], [2967, 230]], "atoms_Å": "Hf 0.000 0.000 0.000; C -1.845 1.467 2.011; N -0.497 1.289 1.539; C 0.372 2.263 2.144; H -2.246 2.462 1.759; H -2.516 0.722 1.579; H -1.909 1.371 3.108; H 1.405 2.119 1.823; H 0.352 2.198 3.244; H 0.083 3.296 1.889; C 2.378 -0.633 1.812; N 1.979 -0.049 0.561; C 3.057 0.681 -0.047; H 3.175 -1.385 1.689; H 1.536 -1.130 2.303; H 2.756 0.122 2.519; H 2.733 1.167 -0.970; H 3.912 0.031 -0.298; H 3.451 1.467 0.619; C -1.393 -2.205 1.723; N -1.402 -1.421 0.520; C -2.678 -1.482 -0.139; H -0.430 -2.130 2.235; H -1.574 -3.274 1.525; H -2.164 -1.877 2.437; H -2.938 -2.501 -0.469; H -2.699 -0.842 -1.028; H -3.499 -1.146 0.515; C 0.180 2.553 -1.552; N -0.328 1.205 -1.632; C -1.159 1.037 -2.789; H 0.775 2.701 -0.646; H -0.630 3.297 -1.528; H 0.825 2.800 -2.410; H -0.595 1.139 -3.731; H -1.637 0.056 -2.802; H -1.966 1.786 -2.825; C -0.328 -2.515 -2.417; N 0.760 -1.880 -1.684; C 1.732 -1.340 -2.626; C 1.397 -2.885 -0.839; H 0.045 -3.350 -3.028; H -0.805 -1.796 -3.081; H -1.066 -2.894 -1.713; H 1.268 -0.555 -3.221; H 2.570 -0.913 -2.080; H 2.113 -2.124 -3.297; H 0.670 -3.262 -0.119; H 1.768 -3.727 -1.441; H 2.227 -2.433 -0.300"}}, {"species": "Hf(NMe2)4", "name": "tetrakis(dimethylamido)hafnium (TDMAH)", "formula": "C8H24HfN4", "spin": "singlet", "starts_relaxed": {"by the learned potential": 32, "by DFT, until clearly higher": 2}, "in_PBE0-D3(BJ)": {"bonds_to_the_centre": [{"ligand": "NMe2", "count": 4, "distances_Å": {"Hf–N": 2.037}, "bond_order": 0.95, "relaxed_force_constant_N_per_m": 295, "ligand's_intrinsic_charge_e": -0.35}], "angles_degrees": {"N–Hf–N": [109, 110]}, "centre's_charge_e": {"intrinsic": 1.38, "Bader": 2.45}, "dipole_moment_D": 0.01, "highest_filled_level_eV": -5.77, "orbital_gap_eV": 5.47, "zero_point_energy_kJ_per_mol": 851.6, "entropy_at_298_K_J_per_mol_K": 632, "strongest_harmonic_infrared_bands_[cm⁻¹,km/mol]": [[989, 544], [1214, 177], [1290, 211], [2962, 997], [2994, 418]], "atoms_Å": "Hf 0.000 0.000 0.000; C -2.978 0.730 -0.700; N -1.653 0.371 -1.131; C -1.562 0.243 -2.564; H -3.298 1.694 -1.122; H -3.725 -0.018 -1.006; H -3.022 0.812 0.388; H -2.258 -0.514 -2.956; H -0.553 -0.059 -2.868; H -1.789 1.190 -3.077; C 2.290 -1.946 -0.928; N 0.897 -1.706 -0.658; C 0.079 -2.859 -0.944; H 2.461 -2.215 -1.982; H 2.885 -1.056 -0.715; H 2.688 -2.770 -0.318; H -0.980 -2.644 -0.759; H 0.353 -3.722 -0.319; H 0.166 -3.176 -1.994; C 2.376 1.677 0.791; N 1.301 1.558 -0.163; C 1.300 2.635 -1.117; H 2.343 0.863 1.524; H 2.324 2.622 1.354; H 3.363 1.642 0.306; H 0.472 2.526 -1.822; H 1.192 3.615 -0.628; H 2.233 2.668 -1.699; C -0.897 0.944 2.714; N -0.543 -0.226 1.950; C -0.604 -1.430 2.736; H -0.818 1.850 2.104; H -1.929 0.893 3.092; H -0.238 1.082 3.585; H -0.325 -2.298 2.136; H 0.078 -1.389 3.599; H -1.614 -1.607 3.134"}}, {"species": "NMe3", "name": "trimethylamine", "formula": "C3H9N", "smiles": "CN(C)C", "spin": "singlet"}], "run_times": ["search over shapes, conformers and spins, with the learned potential OrbMol-v2, 3 runs (13 to 50 atoms): 18 to 1,069 s each on 4 vCPUs (AMD EPYC).", "PBE0-D3(BJ) relaxations and vibrations, in the DFT code (50 atoms): 1,391 s on 32 vCPUs (AMD EPYC).", "single points in four functionals, with PBE0's charges and bond orders, in the DFT code (50 atoms): 374 s on 32 vCPUs (AMD EPYC).", "PBE0-D3(BJ) relaxations and vibrations, in the DFT code (37 atoms): 608 s on 16 vCPUs (AMD EPYC).", "single points in four functionals, with PBE0's charges and bond orders, in the DFT code (37 atoms): 178 s on 16 vCPUs (AMD EPYC).", "PBE0-D3(BJ) relaxations and vibrations, in the DFT code (13 atoms): 19 s on 4 vCPUs (AMD EPYC).", "single points in four functionals, with PBE0's charges and bond orders, in the DFT code (13 atoms): 40 s on 4 vCPUs (AMD EPYC).", "PBE0 single points without and with spin–orbit coupling, in the DFT code, 2 runs (37 to 50 atoms): 15 to 54 s each on 16 vCPUs (AMD EPYC).", "PBE0 single points without and with spin–orbit coupling, in the DFT code (13 atoms): 5 s on 4 vCPUs (AMD EPYC).", "PBE0-D3(BJ) single points of the two unrelaxed fragments, in the DFT code (37 atoms): 37 s on 16 vCPUs (AMD EPYC)."]}